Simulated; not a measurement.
{"formula": "Cs2MoBrCl5", "space_group": "I4mm", "property": "phonon spectrum", "method": {"name": "harmonic phonons by finite displacements in r²SCAN+U+rVV10", "program": "The DFT code for the forces and phonopy 4.13 for the interpolation, with our own scripts for the force constants and sums", "known_error": "In our tests of r²SCAN on magnetic insulators, mostly with a U, the highest optical frequency at Γ, without any longitudinal shift, was typically 1% from the measured one and at worst 35% (17 crystals), and the entropy, which lacks the spins' part, up to 22% too low (4)."}, "notes": ["The force constants are from frozen waves at 6 distinct wavevectors, on a superlattice that is at least 14 Å across.", "Its magnetic state has less symmetry than its space group, as has any distortion that comes with it, which can split modes, and where it makes two kinds of one named point, the softer is listed.", "The LO–TO splitting is from Born charges and ε∞ found by perturbation theory with PBEsol+U, on the crystal as relaxed in PBEsol+U, with a U of 4.38 eV on Mo, so the longitudinal modes and the highest frequency are less sure than the rest.", "The optical frequencies at Γ are without the shift of the longitudinal modes.", "The sums over the modes are given whether or not the crystal survives to each temperature, and leave out anharmonicity, thermal expansion and the spins' part.", "An instability between the calculated wavevectors could be missed, as could a weak one to a uniform strain.", "The Debye temperature is that of a Debye spectrum with the same mean frequency, and can lie far from the usual one, which rests on the sound waves.", "The dispersion's lines are in the reciprocal axes of the conventional cell, and run from Γ up to the wave that doubles the primitive cell. A point with * is interpolated, which is least sure for the lowest branches, and can make a real mode imaginary. At ζ = 0 the longitudinal modes have their shift for that direction. The moments make some equivalent directions unlike. Each line is only one of those, and its indices don't say which.", "Wavevectors q are in the reciprocal axes of the conventional cell.", "The remaining notes are on the crystal's structure and ground state.", "r²SCAN+U+rVV10 can choose the wrong magnetic order, or give one to a crystal that really has none."], "caution": "The crystal's structure or ground state is in some doubt; see the notes after the results.", "values": {"has_imaginary_modes": false, "highest_frequency_cm-1": 348, "optical_frequencies_at_gamma_cm-1": [49, 49, 52, 61, 65, 66, 66, 78, 78, 107, 107, 130, 142, 142, 160, 160, 163, 178, 209, 263, 293, 320, 320, 324], "highest_longitudinal_frequency_at_gamma_cm-1": 348, "frequencies_at_zone_boundary_cm-1": {"q = (1/2, 0, 1/2)": [28, 30, 44, 49, 57, 63, 65, 67, 70, 71, 78, 84, 106, 112, 131, 139, 142, 158, 160, 164, 177, 211, 270, 291, 308, 322, 343], "q = (0, 0, 1)": [39, 39, 42, 42, 50, 63, 64, 66, 67, 67, 90, 90, 110, 110, 132, 138, 138, 158, 158, 159, 180, 216, 263, 298, 317, 317, 324], "q = (1/2, 1/2, 0)": [40, 45, 47, 47, 61, 64, 65, 65, 69, 76, 80, 82, 110, 111, 131, 139, 143, 160, 161, 162, 175, 210, 278, 293, 321, 322, 326]}, "dispersion_cm-1": {"(ζ, 0, 0)": {"ζ = 0": [0, 0, 0, 49, 49, 52, 61, 65, 66, 70, 78, 85, 107, 108, 130, 142, 145, 160, 163, 166, 178, 209, 263, 293, 320, 324, 348], "ζ = 1/2*": [27, 37, 46, 49, 52, 61, 63, 66, 71, 73, 77, 83, 107, 112, 130, 139, 142, 158, 161, 164, 177, 211, 270, 293, 308, 323, 342], "ζ = 1": [39, 39, 42, 42, 50, 63, 64, 66, 67, 67, 90, 90, 110, 110, 132, 138, 138, 158, 158, 159, 180, 216, 263, 298, 317, 317, 324]}, "(ζ, ζ, 0)": {"ζ = 0": [0, 0, 0, 49, 49, 52, 61, 65, 66, 70, 78, 85, 107, 108, 130, 142, 145, 160, 163, 166, 178, 209, 263, 293, 320, 324, 348], "ζ = 1/4*": [26, 27, 42, 50, 53, 55, 61, 65, 70, 75, 77, 83, 109, 109, 130, 142, 143, 161, 162, 164, 176, 210, 271, 293, 320, 323, 337], "ζ = 1/2": [40, 45, 47, 47, 61, 64, 65, 65, 69, 76, 80, 82, 110, 111, 131, 139, 143, 160, 161, 162, 175, 210, 278, 293, 321, 322, 326]}, "(0, 0, ζ)": {"ζ = 0": [0, 0, 0, 49, 49, 52, 61, 66, 66, 78, 78, 78, 107, 107, 130, 142, 142, 160, 160, 163, 178, 211, 263, 308, 320, 320, 327], "ζ = 1/2*": [25, 26, 40, 46, 47, 51, 62, 68, 68, 74, 83, 83, 109, 109, 131, 140, 140, 159, 159, 161, 179, 214, 263, 302, 318, 318, 326], "ζ = 1": [39, 39, 42, 42, 50, 63, 64, 66, 67, 67, 90, 90, 110, 110, 132, 138, 138, 158, 158, 159, 180, 216, 263, 298, 317, 317, 324]}}, "density_of_states": {"bin_width_cm-1": 20, "percent_of_modes": [1, 6, 14, 19, 5, 7, 6, 10, 10, 0, 4, 0, 0, 4, 4, 4, 7, 1]}, "mean_frequency_cm-1": 139, "mean_frequency_by_element_cm-1": {"Cs": 57, "Mo": 187, "Br": 110, "Cl": 167}, "debye_temperature_of_the_mean_frequency_K": 266, "widest_gap_cm-1": 47, "branch_groups": [{"branches": 12, "range_cm-1": [0, 90], "kinetic_energy_percent": {"Cs": 49, "Cl": 30, "Br": 12}}, {"branches": 2, "range_cm-1": [106, 112], "kinetic_energy_percent": {"Cl": 74, "Br": 23}}, {"branches": 1, "range_cm-1": [130, 132], "kinetic_energy_percent": {"Cl": 99}}, {"branches": 2, "range_cm-1": [138, 145], "kinetic_energy_percent": {"Cl": 71, "Br": 18}}, {"branches": 3, "range_cm-1": [158, 166], "kinetic_energy_percent": {"Cl": 76, "Br": 14, "Mo": 10}}, {"branches": 1, "range_cm-1": [175, 180], "kinetic_energy_percent": {"Cl": 100}}, {"branches": 1, "range_cm-1": [209, 216], "kinetic_energy_percent": {"Cl": 41, "Br": 31, "Mo": 27}}, {"branches": 1, "range_cm-1": [263, 278], "kinetic_energy_percent": {"Cl": 99}}, {"branches": 4, "range_cm-1": [291, 348], "kinetic_energy_percent": {"Cl": 70, "Mo": 29}}], "zero_point_energy_meV_per_atom": 25.8, "vibrational_free_energy_meV_per_atom": {"50 K": 24, "100 K": 17, "200 K": -9, "298 K": -47, "600 K": -206, "1000 K": -477}, "vibrational_entropy_J_per_K_mol_atoms": {"50 K": 7.9, "100 K": 18.1, "200 K": 32.2, "298 K": 41.5, "600 K": 58.4, "1000 K": 71.1}, "isochoric_heat_capacity_J_per_K_mol_atoms": {"50 K": 11.3, "100 K": 17.9, "200 K": 22.4, "298 K": 23.7, "600 K": 24.6, "1000 K": 24.8}, "isochoric_specific_heat_at_298_K_J_per_g_K": 0.345, "mean_on_site_force_constant_N_per_m": {"Cs": 29, "Mo": 270, "Br": 71, "Cl": 76}, "rms_displacement_along_one_axis_at_298_K_Å": {"Cs": 0.159, "Mo": 0.131, "Br": 0.144, "Cl": 0.16}, "rms_displacement_along_one_axis_at_0_K_Å": {"Cs": 0.05, "Mo": 0.043, "Br": 0.051, "Cl": 0.064}, "rms_displacement_by_axis_at_298_K_Å": {"Cs": {"c": 0.166, "perpendicular to c": 0.156}, "Mo": {"c": 0.126, "perpendicular to c": 0.134}, "Br": {"c": 0.129, "perpendicular to c": 0.151}, "Cl": {"c": 0.16, "perpendicular to c": 0.16}}}, "structure": {"cell": {"a": 7.219, "c": 10.492}, "sites": [["Cs", "4b", 0, 0.5, 0], ["Mo", "2a", 0, 0, 0.2505], ["Br", "2a", 0, 0, 0.0036], ["Cl", "2a", 0, 0, 0.4831], ["Cl", "8c", 0.2338, 0.2338, 0.2499]], "relaxed_in": "r²SCAN+U+rVV10 (U = 2.7 eV on Mo)", "starting_structure": "a calculated one from the Alexandria database"}, "ground_state": {"method": "r²SCAN+U+rVV10", "program": "dft", "energy_above_hull_meV_per_atom": 1, "magnetic_order": "antiferromagnetic"}, "notes_on_the_results": {"notes": ["The zone's boundary is listed only where a wave doubles the cell. The softest mode there has 44% of its kinetic energy on Cs, 25% on Cl, 18% on Mo and 14% on Br, and moves the atoms mostly perpendicular to c.", "The forces are those of its calculated antiferromagnetic order at 0 K.", "The remaining notes are on the crystal's structure and ground state.", "The gap in r²SCAN+U+rVV10 may be too narrow, but a U on Mo or W can also open a gap in a crystal that is really a metal."]}, "run_times": {"this_property": ["r²SCAN+U+rVV10 single point, 135 runs (spin-polarised): from 19 s (18 atoms, 64 k-points) to 3.1 min (36 atoms, 32 k-points) on 16 vCPUs, summing to 2.9 h.", "PBEsol+U single point, 4 runs (18 atoms, spin-polarised): from 13 s (12 k-points, light settings) to 33 s (24 k-points) on 4 vCPUs (Intel Xeon), summing to 94 s.", "PBEsol+U search for the lowest filling of the orbitals, 2 runs (18 atoms, 4 k-points, spin-polarised, light settings): 9 to 61 s each on 4 vCPUs (Intel Xeon).", "PBEsol+U relaxation, 2 runs (18 atoms, spin-polarised): 23 s (24 k-points, 7 steps) and 25 s (72 k-points, 2 steps) on 16 vCPUs (Intel Xeon).", "PBEsol+U single point with band energies, 2 runs (18 atoms, 72 k-points, spin-polarised): 34 s (bands at 17 k-points) and 47 s (bands at 54 k-points) on 16 vCPUs (Intel Xeon).", "PBEsol+U DFPT permittivity and Born charges with their ground state (18 atoms, 36 k-points, 144-point k-mesh for the field's response in a reduced basis, spin-polarised): 6.0 min on 16 vCPUs (Intel Xeon).", "phonopy, phonon spectrum and thermal properties from given force constants (9 atoms): 3 s on 4 vCPUs (AMD EPYC).", "phonopy, phonon density of states from given force constants (9 atoms): 2 s on 4 vCPUs (AMD EPYC).", "phonopy, phonon dispersion from given force constants (9 atoms): 2 s on 4 vCPUs (AMD EPYC).", "Together these used 49 vCPU-hours."]}}